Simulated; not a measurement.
{"material": "NiAl on AlGaN₂(000-1)", "family": "contacts to nitride semiconductors", "design": {"semiconductor": "AlGaN2", "face": "(000-1)", "contact": "NiAl"}, "name": "NiAl on AlGaN₂(000-1)", "semiconductor": "AlGaN2", "semiconductor_face": "(000-1)", "contact": "NiAl", "contact_structure": "CsCl type", "contact_space_group": "Pm-3m", "spin": "none, so any magnetic order is left out", "terminating_element": null, "segregated_element": null, "method": "Periodic cells of alternating semiconductor and contact, each with two interfaces and its own orientation of the contact, which takes the strain. The learned potential PET-MAD chose each cell's endings and arrangement. Our DFT code then relaxed all but the semiconductor's middle in r²SCAN (PAW, 480 eV). A barrier joins r²SCAN's Fermi level to the bulk's HSE06 band edges through the electrostatic potential in that middle, with spin–orbit coupling in the valence edge. It is the named face's, and the interface energy is the mean of that face's and the opposite one's. The interface energy is against the bulk semiconductor and the strained contact, whose strain energy is the learned potential's, at the chemical potentials given, which are in the middle of any range that is left free, and against the pure element for any added atoms. That with no reservoir has each cell at the potentials that favour it least, of those that the two crystals allow with the difference between the two mixed elements held as given. A relaxation has settled once its forces are under 0.12 eV/Å and the next step promises under 0.03 eV, or once they are under 0.35 eV/Å and two steps have gained under 0.03 eV.", "check_against_measurements": {"summary": "This method failed its comparison with measurements on such contacts. Against published electron barriers of 13 contacts on GaN and AlN, it was 1.16 eV off (root mean square), though studies of n-type and p-type layers differ by more than that among themselves. Within one study, the difference between two contacts was 1.00 eV off, which is worse than the 0.42 eV of predicting none. AlGaN₂, BN, most compounds and interface energies are unchecked. That comparison came before the search was made to favour stoichiometric faces, and a rerun of most of its cases was still worse than predicting none. The calculated gaps of GaN and AlN are 3.15 and 5.61 eV, against a measured 3.43 (Liu et al., MRS Proceedings) and 6.02 (Physical Review B 82, 075208, 2010). So these values are this method's, and aren't known to be a real contact's.", "properties": {}}, "notes": ["across this face the ordered alloy is a stack of pure planes, and each face is tried with only three of its four endings, so which parent compound's layer the contact meets, and a surplus of up to a plane, needn't be a preference", "on this polar face the barrier is rough, as the potential's slope in the semiconductor's middle is followed in a straight line to the face", "every interface is clean and at 0 K; the search lets the outer 3 to 4 Å of each crystal mix, which for a reactive metal can take up most or all of the contact, as that may be only 11 Å thick", "the search is short and can miss the lowest arrangement, and the barriers have no image lowering or band bending", "the k-mesh is shifted to leave out the zone's centre, so states at a band's very edge aren't sampled; a negative barrier means that the Fermi level lies in the band, and its size is rough", "VASP supplied the band edges' small steps from the k-mesh to the true extrema, and the spin–orbit shift", "the two mixed elements' chemical potentials differ as the energies of formation of AlN and GaN do, or as nearly as the contact allows", "in choosing the cells, any more or less N than a stoichiometric face has was priced at whichever end of the semiconductor's range of chemical potentials favours it least", "AlGaN₂ is an ordered crystal, which stands for the alloy with equal parts", "the search could add or remove outer atoms, so the element that meets the contact needn't be the one that usually ends this face"], "electron_barrier_eV": 1.29, "hole_barrier_eV": 2.89, "hse06_band_gap_eV": 4.18, "interface_energy_J_per_m2": 1.28, "interface_energy_with_no_reservoir_J_per_m2": 1.28, "values_are": "means over the cells", "cells_without_a_result": 0, "barrier_standard_error_eV": 0.19, "barrier_standard_error_is": "from the 0.27 eV by which such a contact's cells usually scatter", "chemical_potentials_against_the_elements_eV": {"Al": -1.35, "Ga": 0.0, "N": -1.59, "Ni": 0.0}, "cells": [{"contact_face": "(100)", "contact_strains_percent": [-3.9, -4.9], "area_angstrom2": 60.0, "formula": "Al73Ga28N70Ni32", "electron_barrier_eV": 1.18, "hole_barrier_eV": 3.0, "interface_energy_J_per_m2": 1.29, "rough_electron_barrier_at_the_opposite_face_eV": 1.71, "k_mesh": [6, 2, 1], "largest_force_eV_per_angstrom": 0.02, "relaxation_settled": true, "thickest_mixed_layer_angstrom": 0.0, "contact_atoms": 70, "contact_atoms_over_3.6_angstrom_from_the_semiconductors": 48, "structure_from_the_learned_potential": {"lattice_angstrom": [[4.718, 2.724, 0.0], [-7.864, 8.172, 0.0], [2.264, -3.666, 37.988]], "species": ["Al", "Al", "Al", "Al", "Al", "Al", "Al", "Al", "Ni", "Ni", "Ni", "Ni", "Ni", "Ni", "Ni", "Ni", "Al", "Al", "Al", "Al", "Al", "Al", "Al", "N", "N", "N", "N", "N", "N", "N", "Al", "Al", "Al", "Al", "Al", "Al", "Al", "N", "N", "N", "N", "N", "N", "N", "Ga", "Ga", "Ga", "Ga", "Ga", "Ga", "Ga", "N", "N", "N", "N", "N", "N", "N", "Al", "Al", "Al", "Al", "Al", "Al", "Al", "N", "N", "N", "N", "N", "N", "N", "Ga", "Ga", "Ga", "Ga", "Ga", "Ga", "Ga", "N", "N", "N", "N", "N", "N", "N", "Al", "Al", "Al", "Al", "Al", "Al", "Al", "N", "N", "N", "N", "N", "N", "N", "Ga", "Ga", "Ga", "Ga", "Ga", "Ga", "Ga", "N", "N", "N", "N", "N", "N", "N", "Al", "Al", "Al", "Al", "Al", "Al", "Al", "N", "N", "N", "N", "N", "N", "N", "Ga", "Ga", "Ga", "Ga", "Ga", "Ga", "Ga", "N", "N", "N", "N", "N", "N", "N", "Al", "Al", "Al", "Al", "Al", "Al", "Al", "N", "N", "N", "N", "N", "N", "N", "Al", "Al", "Al", "Al", "Al", "Al", "Al", "Ni", "Ni", "Ni", "Ni", "Ni", "Ni", "Ni", "Ni", "Al", "Al", "Al", "Al", "Al", "Al", "Al", "Al", "Ni", "Ni", "Ni", "Ni", "Ni", "Ni", "Ni", "Ni", "Al", "Al", "Al", "Al", "Al", "Al", "Al", "Al", "Ni", "Ni", "Ni", "Ni", "Ni", "Ni", "Ni", "Ni"], "cartesian_positions_angstrom": [[-3.67, 9.652, -16.49], [-6.039, 8.3, -16.488], [-4.642, 5.936, -16.468], [2.839, 3.876, -16.436], [-3.258, 3.552, -16.386], [-2.327, 7.262, -16.402], [0.427, 2.492, -16.368], [-0.959, 4.878, -16.292], [-0.426, 6.821, -15.041], [0.988, 4.375, -15.033], [2.346, 1.983, -15.058], [-1.801, 9.162, -15.061], [-4.216, 7.842, -14.961], [-0.009, 0.548, -14.937], [-2.885, 5.456, -14.819], [-1.429, 2.934, -14.809], [-3.202, 3.597, -13.057], [3.089, 3.632, -13.036], [-4.742, 6.307, -13.031], [-3.152, 9.098, -12.968], [-6.274, 9.064, -12.956], [-1.558, 6.376, -12.896], [0.024, 3.635, -12.892], [-1.59, 2.73, -12.429], [-3.146, 5.427, -12.427], [-0.022, 0.022, -12.404], [-4.708, 8.14, -12.397], [-1.585, 8.186, -12.34], [1.579, 2.706, -12.338], [-0.002, 5.446, -12.323], [-3.144, 5.438, -10.473], [-1.579, 2.724, -10.474], [-0.006, 0.011, -10.466], [-4.708, 8.156, -10.464], [1.586, 2.715, -10.434], [-1.572, 8.184, -10.436], [0.008, 5.45, -10.425], [-6.284, 9.064, -9.913], [-3.153, 9.09, -9.912], [-1.58, 6.355, -9.911], [-0.003, 3.621, -9.912], [3.148, 3.642, -9.905], [-4.706, 6.347, -9.905], [-3.137, 3.634, -9.903], [-6.289, 9.073, -7.926], [-3.149, 9.084, -7.926], [-1.577, 6.355, -7.923], [-0.002, 3.627, -7.923], [3.148, 3.636, -7.922], [-4.713, 6.354, -7.922], [-3.14, 3.634, -7.92], [1.574, 2.721, -7.286], [-1.574, 8.173, -7.285], [0.0, 5.447, -7.287], [-0.0, 0.001, -7.279], [-4.717, 8.17, -7.28], [-1.573, 2.724, -7.275], [-3.145, 5.446, -7.274], [-4.716, 8.171, -5.376], [-3.144, 5.448, -5.373], [-1.572, 8.172, -5.378], [-1.571, 2.723, -5.373], [0.001, 5.448, -5.379], [0.001, 0.0, -5.375], [1.574, 2.722, -5.379], [-6.29, 9.079, -4.814], [-4.719, 6.355, -4.814], [-3.145, 9.079, -4.814], [-3.146, 3.63, -4.813], [-1.572, 6.355, -4.815], [3.145, 3.63, -4.814], [0.001, 3.631, -4.815], [-6.291, 9.08, -2.846], [-4.718, 6.356, -2.846], [-3.145, 9.08, -2.846], [-3.145, 3.632, -2.846], [-1.573, 6.356, -2.846], [3.145, 3.632, -2.846], [0.0, 3.632, -2.846], [-4.718, 8.172, -2.178], [-3.145, 5.448, -2.178], [-1.573, 8.172, -2.178], [-1.573, 2.724, -2.178], [0.0, 5.448, -2.178], [0.0, 0.0, -2.178], [1.573, 2.724, -2.178], [-4.718, 8.172, -0.286], [-3.145, 5.448, -0.286], [-1.573, 8.172, -0.286], [-1.573, 2.724, -0.286], [0.0, 5.448, -0.286], [0.0, 0.0, -0.286], [1.573, 2.724, -0.286], [-6.291, 9.08, 0.286], [-4.718, 6.356, 0.286], [-3.145, 9.08, 0.286], [-3.145, 3.632, 0.286], [-1.573, 6.356, 0.286], [3.145, 3.632, 0.286], [0.0, 3.632, 0.286], [-6.291, 9.08, 2.252], [-4.718, 6.356, 2.252], [-3.145, 9.08, 2.252], [-3.145, 3.632, 2.252], [-1.573, 6.356, 2.252], [3.145, 3.632, 2.252], [0.0, 3.632, 2.252], [-4.718, 8.172, 2.919], [-3.145, 5.448, 2.919], [-1.573, 8.172, 2.919], [-1.573, 2.724, 2.919], [0.0, 5.448, 2.919], [0.0, 0.0, 2.919], [1.573, 2.724, 2.919], [-4.718, 8.175, 4.798], [-3.144, 5.445, 4.802], [-1.57, 8.17, 4.798], [-1.572, 2.724, 4.804], [0.004, 5.446, 4.806], [-0.001, 0.003, 4.802], [1.573, 2.728, 4.806], [-6.293, 9.083, 5.387], [-4.718, 6.358, 5.383], [-3.143, 9.079, 5.383], [-3.142, 3.629, 5.405], [-1.571, 6.352, 5.387], [3.145, 3.636, 5.406], [-0.004, 3.629, 5.406], [-3.138, 9.077, 7.322], [-4.718, 6.365, 7.322], [-1.566, 6.349, 7.328], [1.569, 0.919, 7.328], [-0.016, 3.624, 7.355], [3.144, 3.64, 7.356], [-3.141, 3.629, 7.357], [-1.562, 8.164, 8.006], [-4.721, 8.187, 8.006], [-3.138, 10.887, 8.018], [-3.15, 5.46, 8.02], [1.566, 2.731, 8.032], [0.001, 5.442, 8.033], [-1.583, 2.72, 8.095], [-1.542, 8.15, 9.867], [-4.724, 8.212, 9.867], [-3.111, 10.86, 9.88], [-3.162, 5.499, 9.881], [1.569, 2.736, 9.898], [0.007, 5.443, 9.898], [-1.59, 2.714, 9.992], [-3.11, 9.02, 10.499], [-4.755, 6.419, 10.5], [1.557, 0.935, 10.506], [-1.559, 6.332, 10.508], [-0.001, 3.634, 10.554], [-3.191, 3.698, 10.543], [3.179, 3.56, 10.542], [-5.029, 6.786, 12.374], [-2.928, 8.594, 12.373], [-3.481, 4.118, 12.383], [3.399, 3.095, 12.382], [1.381, 1.148, 12.407], [-1.462, 6.075, 12.409], [-0.012, 3.63, 12.458], [-7.025, 7.557, 13.855], [-4.68, 8.909, 13.856], [-0.911, 7.834, 13.862], [-3.258, 6.477, 13.86], [-0.485, 1.787, 13.98], [-1.844, 4.142, 13.987], [0.411, 5.449, 13.992], [1.774, 3.086, 13.987], [-5.149, 7.016, 15.394], [-2.789, 8.377, 15.391], [2.324, 4.976, 15.43], [3.703, 2.585, 15.418], [-3.774, 4.64, 15.439], [1.348, 1.211, 15.469], [-1.423, 6.011, 15.486], [-0.036, 3.612, 15.54], [0.463, 5.501, 16.971], [-0.934, 7.896, 16.943], [-7.012, 7.507, 16.929], [-0.527, 1.707, 16.956], [-1.922, 4.126, 16.971], [-3.299, 6.532, 16.946], [-4.641, 8.876, 16.928], [1.86, 3.085, 16.954], [-0.022, 3.595, 18.473], [-1.422, 6.01, 18.474], [-2.803, 8.395, 18.495], [3.703, 2.571, 18.496], [2.332, 4.95, 18.487], [-3.78, 4.647, 18.482], [-5.156, 7.037, 18.487], [1.353, 1.217, 18.474], [0.459, 5.465, 19.974], [-0.93, 7.891, 19.975], [-7.012, 7.549, 20.021], [-0.5, 1.719, 19.995], [-1.89, 4.11, 19.953], [-3.297, 6.526, 19.997], [-4.676, 8.896, 20.058], [1.833, 3.07, 20.037]]}, "structure_relaxed_in_r2scan": {"lattice_angstrom": [[4.718, 2.724, 0.0], [-7.864, 8.172, 0.0], [2.252, -3.673, 38.064]], "species": ["Al", "Al", "Al", "Al", "Al", "Al", "Al", "Al", "Ni", "Ni", "Ni", "Ni", "Ni", "Ni", "Ni", "Ni", "Al", "Al", "Al", "Al", "Al", "Al", "Al", "N", "N", "N", "N", "N", "N", "N", "Al", "Al", "Al", "Al", "Al", "Al", "Al", "N", "N", "N", "N", "N", "N", "N", "Ga", "Ga", "Ga", "Ga", "Ga", "Ga", "Ga", "N", "N", "N", "N", "N", "N", "N", "Al", "Al", "Al", "Al", "Al", "Al", "Al", "N", "N", "N", "N", "N", "N", "N", "Ga", "Ga", "Ga", "Ga", "Ga", "Ga", "Ga", "N", "N", "N", "N", "N", "N", "N", "Al", "Al", "Al", "Al", "Al", "Al", "Al", "N", "N", "N", "N", "N", "N", "N", "Ga", "Ga", "Ga", "Ga", "Ga", "Ga", "Ga", "N", "N", "N", "N", "N", "N", "N", "Al", "Al", "Al", "Al", "Al", "Al", "Al", "N", "N", "N", "N", "N", "N", "N", "Ga", "Ga", "Ga", "Ga", "Ga", "Ga", "Ga", "N", "N", "N", "N", "N", "N", "N", "Al", "Al", "Al", "Al", "Al", "Al", "Al", "N", "N", "N", "N", "N", "N", "N", "Al", "Al", "Al", "Al", "Al", "Al", "Al", "Ni", "Ni", "Ni", "Ni", "Ni", "Ni", "Ni", "Ni", "Al", "Al", "Al", "Al", "Al", "Al", "Al", "Al", "Ni", "Ni", "Ni", "Ni", "Ni", "Ni", "Ni", "Ni", "Al", "Al", "Al", "Al", "Al", "Al", "Al", "Al", "Ni", "Ni", "Ni", "Ni", "Ni", "Ni", "Ni", "Ni"], "cartesian_positions_angstrom": [[-3.665, 9.661, -16.541], [-6.032, 8.307, -16.542], [-4.634, 5.93, -16.53], [2.838, 3.89, -16.506], [-3.251, 3.554, -16.481], [-2.31, 7.262, -16.484], [0.432, 2.508, -16.461], [-0.948, 4.88, -16.417], [-0.417, 6.804, -15.114], [0.981, 4.39, -15.108], [2.348, 1.993, -15.121], [-1.798, 9.168, -15.124], [-4.185, 7.813, -15.054], [-0.022, 0.598, -15.035], [-2.844, 5.428, -14.93], [-1.431, 2.976, -14.917], [-3.199, 3.6, -13.063], [3.102, 3.62, -13.053], [-4.746, 6.326, -13.05], [-3.152, 9.088, -13.013], [-6.282, 9.072, -13.003], [-1.552, 6.372, -12.96], [0.027, 3.642, -12.954], [-1.587, 2.723, -12.417], [-3.153, 5.434, -12.416], [-0.016, 0.006, -12.391], [-4.719, 8.154, -12.385], [-1.585, 8.176, -12.346], [1.571, 2.711, -12.342], [-0.008, 5.444, -12.324], [-3.147, 5.442, -10.499], [-1.578, 2.724, -10.499], [-0.006, 0.006, -10.489], [-4.714, 8.163, -10.487], [1.579, 2.717, -10.462], [-1.576, 8.18, -10.466], [0.002, 5.449, -10.451], [-6.288, 9.07, -9.9], [-3.152, 9.087, -9.9], [-1.582, 6.356, -9.899], [-0.004, 3.624, -9.899], [3.146, 3.64, -9.9], [-4.711, 6.351, -9.9], [-3.139, 3.634, -9.899], [-6.29, 9.074, -7.94], [-3.149, 9.083, -7.94], [-1.578, 6.356, -7.938], [-0.003, 3.627, -7.938], [3.147, 3.635, -7.94], [-4.714, 6.354, -7.94], [-3.141, 3.634, -7.939], [1.574, 2.722, -7.277], [-1.574, 8.174, -7.276], [0.0, 5.448, -7.279], [-0.001, 0.001, -7.272], [-4.718, 8.17, -7.272], [-1.574, 2.724, -7.268], [-3.146, 5.446, -7.269], [-4.718, 8.171, -5.382], [-3.146, 5.448, -5.38], [-1.573, 8.172, -5.384], [-1.573, 2.724, -5.379], [-0.0, 5.448, -5.385], [-0.0, -0.0, -5.381], [1.573, 2.723, -5.384], [-6.291, 9.08, -4.805], [-4.719, 6.356, -4.804], [-3.146, 9.08, -4.804], [-3.146, 3.631, -4.804], [-1.572, 6.356, -4.805], [3.145, 3.631, -4.804], [0.0, 3.632, -4.806], [-6.291, 9.08, -2.846], [-4.718, 6.356, -2.846], [-3.145, 9.08, -2.846], [-3.145, 3.632, -2.846], [-1.573, 6.356, -2.846], [3.145, 3.632, -2.846], [0.0, 3.632, -2.846], [-4.718, 8.172, -2.178], [-3.145, 5.448, -2.178], [-1.573, 8.172, -2.178], [-1.573, 2.724, -2.178], [0.0, 5.448, -2.178], [0.0, 0.0, -2.178], [1.573, 2.724, -2.178], [-4.718, 8.172, -0.286], [-3.145, 5.448, -0.286], [-1.573, 8.172, -0.286], [-1.573, 2.724, -0.286], [0.0, 5.448, -0.286], [0.0, 0.0, -0.286], [1.573, 2.724, -0.286], [-6.291, 9.08, 0.286], [-4.718, 6.356, 0.286], [-3.145, 9.08, 0.286], [-3.145, 3.632, 0.286], [-1.573, 6.356, 0.286], [3.145, 3.632, 0.286], [0.0, 3.632, 0.286], [-6.291, 9.08, 2.252], [-4.718, 6.356, 2.252], [-3.145, 9.08, 2.252], [-3.145, 3.632, 2.252], [-1.573, 6.356, 2.252], [3.145, 3.632, 2.252], [0.0, 3.632, 2.252], [-4.718, 8.172, 2.919], [-3.145, 5.448, 2.919], [-1.573, 8.172, 2.919], [-1.573, 2.724, 2.919], [0.0, 5.448, 2.919], [0.0, 0.0, 2.919], [1.573, 2.724, 2.919], [-4.718, 8.174, 4.806], [-3.144, 5.445, 4.81], [-1.571, 8.171, 4.806], [-1.573, 2.724, 4.812], [0.003, 5.445, 4.815], [-0.002, 0.003, 4.81], [1.571, 2.728, 4.814], [-6.292, 9.084, 5.382], [-4.717, 6.358, 5.377], [-3.143, 9.08, 5.377], [-3.142, 3.63, 5.399], [-1.57, 6.353, 5.382], [3.145, 3.636, 5.399], [-0.006, 3.629, 5.4], [-3.137, 9.075, 7.331], [-4.718, 6.366, 7.331], [-1.565, 6.348, 7.337], [1.569, 0.919, 7.338], [-0.015, 3.624, 7.367], [3.146, 3.639, 7.365], [-3.139, 3.63, 7.365], [-1.561, 8.163, 7.987], [-4.72, 8.188, 7.988], [-3.138, 10.885, 8.003], [-3.151, 5.461, 8.002], [1.57, 2.732, 8.014], [0.005, 5.442, 8.013], [-1.583, 2.718, 8.082], [-1.54, 8.148, 9.871], [-4.723, 8.213, 9.873], [-3.108, 10.854, 9.888], [-3.162, 5.502, 9.887], [1.574, 2.734, 9.901], [0.01, 5.446, 9.901], [-1.591, 2.714, 10.008], [-3.106, 9.012, 10.471], [-4.758, 6.424, 10.47], [1.554, 0.938, 10.47], [-1.555, 6.327, 10.468], [0.006, 3.636, 10.517], [-3.19, 3.703, 10.527], [3.183, 3.557, 10.528], [-5.023, 6.786, 12.365], [-2.925, 8.595, 12.365], [-3.495, 4.143, 12.389], [3.409, 3.069, 12.39], [1.385, 1.147, 12.38], [-1.459, 6.074, 12.378], [0.006, 3.64, 12.421], [-7.051, 7.579, 13.828], [-4.692, 8.92, 13.825], [-0.906, 7.816, 13.83], [-3.25, 6.443, 13.825], [-0.497, 1.821, 13.957], [-1.816, 4.109, 13.96], [0.415, 5.418, 13.968], [1.747, 3.106, 13.966], [-5.15, 7.008, 15.356], [-2.795, 8.373, 15.354], [2.319, 4.975, 15.437], [3.696, 2.585, 15.397], [-3.776, 4.634, 15.412], [1.346, 1.205, 15.444], [-1.429, 6.012, 15.457], [-0.04, 3.613, 15.554], [0.451, 5.514, 16.956], [-0.94, 7.896, 16.938], [-7.012, 7.498, 16.927], [-0.529, 1.701, 16.951], [-1.934, 4.137, 16.963], [-3.306, 6.529, 16.938], [-4.641, 8.866, 16.915], [1.86, 3.076, 16.936], [-0.029, 3.602, 18.465], [-1.425, 6.006, 18.475], [-2.805, 8.383, 18.486], [3.696, 2.568, 18.481], [2.32, 4.956, 18.478], [-3.786, 4.645, 18.484], [-5.154, 7.029, 18.48], [1.351, 1.218, 18.463], [0.451, 5.468, 20.006], [-0.937, 7.887, 19.993], [-7.019, 7.543, 19.998], [-0.509, 1.721, 19.984], [-1.895, 4.108, 19.981], [-3.299, 6.52, 20.02], [-4.676, 8.894, 20.06], [1.826, 3.075, 20.047]]}}, {"contact_face": "(100)", "contact_strains_percent": [-0.3, -6.9], "area_angstrom2": 68.5, "formula": "Al82Ga32N80Ni38", "electron_barrier_eV": 1.4, "hole_barrier_eV": 2.78, "interface_energy_J_per_m2": 1.27, "rough_electron_barrier_at_the_opposite_face_eV": 1.68, "k_mesh": [4, 4, 1], "largest_force_eV_per_angstrom": 0.099, "relaxation_settled": true, "thickest_mixed_layer_angstrom": 0.0, "contact_atoms": 80, "contact_atoms_over_3.6_angstrom_from_the_semiconductors": 54, "structure_from_the_learned_potential": {"lattice_angstrom": [[-3.145, 5.448, 0.0], [-7.864, -8.172, 0.0], [2.599, -0.699, 37.863]], "species": ["Al", "Al", "Al", "Al", "Al", "Al", "Al", "Al", "Al", "Ni", "Ni", "Ni", "Ni", "Ni", "Ni", "Ni", "Ni", "Ni", "Al", "Al", "Al", "Al", "Al", "Al", "Al", "Al", "N", "N", "N", "N", "N", "N", "N", "N", "Al", "Al", "Al", "Al", "Al", "Al", "Al", "Al", "N", "N", "N", "N", "N", "N", "N", "N", "Ga", "Ga", "Ga", "Ga", "Ga", "Ga", "Ga", "Ga", "N", "N", "N", "N", "N", "N", "N", "N", "Al", "Al", "Al", "Al", "Al", "Al", "Al", "Al", "N", "N", "N", "N", "N", "N", "N", "N", "Ga", "Ga", "Ga", "Ga", "Ga", "Ga", "Ga", "Ga", "N", "N", "N", "N", "N", "N", "N", "N", "Al", "Al", "Al", "Al", "Al", "Al", "Al", "Al", "N", "N", "N", "N", "N", "N", "N", "N", "Ga", "Ga", "Ga", "Ga", "Ga", "Ga", "Ga", "Ga", "N", "N", "N", "N", "N", "N", "N", "N", "Al", "Al", "Al", "Al", "Al", "Al", "Al", "Al", "N", "N", "N", "N", "N", "N", "N", "N", "Ga", "Ga", "Ga", "Ga", "Ga", "Ga", "Ga", "Ga", "N", "N", "N", "N", "N", "N", "N", "N", "Al", "Al", "Al", "Al", "Al", "Al", "Al", "Al", "N", "N", "N", "N", "N", "N", "N", "N", "Al", "Al", "Al", "Al", "Al", "Al", "Ni", "Al", "Ni", "Ni", "Ni", "Ni", "Ni", "Ni", "Ni", "Ni", "Ni", "Ni", "Al", "Al", "Al", "Al", "Al", "Al", "Al", "Al", "Al", "Ni", "Ni", "Ni", "Ni", "Ni", "Ni", "Ni", "Ni", "Ni", "Al", "Al", "Al", "Al", "Al", "Al", "Al", "Al", "Al", "Ni", "Ni", "Ni", "Ni", "Ni", "Ni", "Ni", "Ni", "Ni"], "cartesian_positions_angstrom": [[-7.274, -3.875, -16.509], [-5.899, -1.455, -16.482], [-9.562, -2.334, -16.453], [-3.104, 3.419, -16.364], [-4.515, 0.969, -16.368], [-8.14, 0.066, -16.441], [-8.642, -6.287, -16.366], [-3.584, -2.981, -16.314], [-2.169, -0.543, -16.25], [-9.065, -4.28, -15.061], [-2.654, 1.47, -15.024], [-4.118, -1.004, -15.029], [-5.507, -3.408, -15.043], [-7.719, -1.941, -15.038], [-6.786, -5.766, -14.942], [-6.362, 0.38, -14.866], [-0.245, -0.019, -14.804], [-4.884, 2.873, -14.788], [-4.654, 0.89, -13.059], [-3.089, 3.58, -13.058], [-6.252, -1.807, -13.021], [-9.417, -1.859, -13.01], [-4.754, -4.544, -12.943], [-7.854, -4.525, -12.937], [-3.18, -1.812, -12.895], [-1.584, 0.919, -12.89], [-6.276, 0.023, -12.432], [-4.709, 2.72, -12.446], [-3.143, 5.415, -12.431], [-6.302, -5.482, -12.38], [-7.839, -2.71, -12.366], [-4.731, -2.734, -12.335], [-9.42, -5.445, -12.33], [-3.144, -0.002, -12.323], [-6.284, 0.008, -10.481], [-4.711, 2.72, -10.483], [-3.142, 5.431, -10.473], [-7.854, -2.714, -10.451], [-6.297, -5.466, -10.452], [-4.73, -2.729, -10.432], [-9.431, -5.441, -10.431], [-3.15, 0.001, -10.426], [-4.721, -4.554, -9.916], [-9.444, -1.831, -9.91], [-3.14, -1.828, -9.914], [-7.854, -4.535, -9.9], [-1.561, 0.902, -9.91], [-6.29, -1.8, -9.901], [-3.153, 3.626, -9.91], [-4.724, 0.916, -9.91], [-9.439, -1.822, -7.924], [-4.718, -4.547, -7.927], [-6.291, -1.809, -7.921], [-7.859, -4.538, -7.919], [-3.142, -1.822, -7.925], [-3.15, 3.63, -7.924], [-4.723, 0.911, -7.925], [-1.567, 0.905, -7.922], [-4.719, -2.727, -7.286], [-3.147, -0.002, -7.289], [-9.437, -5.448, -7.285], [-6.29, -5.453, -7.281], [-7.863, -2.722, -7.279], [-11.008, -2.729, -7.277], [-6.29, 0.003, -7.275], [-4.718, 2.723, -7.276], [-7.862, -2.724, -5.375], [-6.29, 0.001, -5.373], [-4.717, 2.723, -5.373], [-6.29, -5.45, -5.376], [-4.717, -2.725, -5.379], [-3.145, -0.001, -5.38], [-9.435, -5.449, -5.378], [0.001, -0.002, -5.374], [-9.436, -1.818, -4.813], [-4.719, -4.541, -4.814], [-3.146, -1.817, -4.816], [-7.863, -4.541, -4.815], [-6.29, -1.817, -4.814], [-4.717, 0.906, -4.814], [-3.144, 3.63, -4.813], [-1.573, 0.907, -4.816], [-9.436, -1.816, -2.846], [-4.718, -4.54, -2.846], [-3.145, -1.816, -2.846], [-7.864, -4.54, -2.846], [-6.291, -1.816, -2.846], [-4.718, 0.908, -2.846], [-3.145, 3.632, -2.846], [-1.573, 0.908, -2.846], [-7.864, -2.724, -2.178], [-6.291, 0.0, -2.178], [-4.718, 2.724, -2.178], [-6.291, -5.448, -2.178], [-4.718, -2.724, -2.178], [-3.145, 0.0, -2.178], [-9.436, -5.448, -2.178], [0.0, 0.0, -2.178], [-7.864, -2.724, -0.286], [-6.291, 0.0, -0.286], [-4.718, 2.724, -0.286], [-6.291, -5.448, -0.286], [-4.718, -2.724, -0.286], [-3.145, 0.0, -0.286], [-9.436, -5.448, -0.286], [0.0, 0.0, -0.286], [-9.436, -1.816, 0.286], [-4.718, -4.54, 0.286], [-3.145, -1.816, 0.286], [-7.864, -4.54, 0.286], [-6.291, -1.816, 0.286], [-4.718, 0.908, 0.286], [-3.145, 3.632, 0.286], [-1.573, 0.908, 0.286], [-9.436, -1.816, 2.252], [-4.718, -4.54, 2.252], [-3.145, -1.816, 2.252], [-7.864, -4.54, 2.252], [-6.291, -1.816, 2.252], [-4.718, 0.908, 2.252], [-3.145, 3.632, 2.252], [-1.573, 0.908, 2.252], [-7.864, -2.724, 2.919], [-6.291, 0.0, 2.919], [-4.718, 2.724, 2.919], [-6.291, -5.448, 2.919], [-4.718, -2.724, 2.919], [-3.145, 0.0, 2.919], [-9.436, -5.448, 2.919], [0.0, 0.0, 2.919], [-7.858, -2.725, 4.804], [-6.29, -0.001, 4.806], [-4.72, 2.725, 4.801], [-6.286, -5.447, 4.809], [-4.721, -2.725, 4.808], [-3.149, 0.001, 4.801], [-9.434, -5.447, 4.8], [0.005, 0.003, 4.8], [-9.428, -1.818, 5.395], [-4.713, -4.541, 5.404], [-3.15, -1.817, 5.386], [-7.862, -4.54, 5.396], [-6.293, -1.814, 5.408], [-4.723, 0.91, 5.395], [-3.145, 3.634, 5.38], [-1.574, 0.906, 5.378], [-1.578, 0.905, 7.316], [-3.144, 3.641, 7.318], [-3.162, -1.816, 7.329], [-4.73, 0.914, 7.342], [-7.858, -4.541, 7.345], [-9.414, -1.818, 7.344], [-4.706, -4.54, 7.36], [-6.294, -1.814, 7.363], [-7.86, -8.159, 7.997], [-3.156, 0.001, 8.001], [-4.719, 2.744, 8.004], [-1.582, 2.717, 8.003], [-6.286, -5.449, 8.019], [-4.725, -2.723, 8.039], [-7.854, -2.738, 8.073], [-6.28, -0.003, 8.077], [-7.848, -8.131, 9.857], [-3.181, -0.007, 9.861], [-4.715, 2.796, 9.864], [-1.61, 2.689, 9.863], [-6.281, -5.449, 9.885], [-4.749, -2.723, 9.918], [-7.854, -2.749, 9.966], [-6.28, 0.015, 9.975], [-3.168, -1.818, 10.485], [-1.605, 0.854, 10.482], [-3.114, 3.694, 10.483], [-9.421, -1.799, 10.495], [-4.728, -4.535, 10.503], [-4.669, 0.999, 10.521], [-7.894, -4.637, 10.528], [-6.28, -1.822, 10.639], [-1.765, 0.465, 12.354], [-2.861, 4.016, 12.356], [-4.364, 1.464, 12.363], [-8.121, -5.168, 12.366], [-3.345, -1.961, 12.375], [-9.146, -1.709, 12.378], [-6.884, -2.929, 12.385], [-4.674, -4.564, 12.396], [-5.641, -0.744, 12.392], [-2.321, 2.242, 13.794], [-7.866, -7.421, 13.815], [-4.635, 3.739, 13.818], [-8.819, -3.528, 13.894], [-3.686, -0.158, 13.895], [-6.444, -5.048, 13.914], [-6.051, 1.376, 13.916], [-5.07, -2.628, 13.935], [-7.426, -1.049, 13.945], [-6.951, -3.058, 15.342], [-5.547, -0.623, 15.347], [-2.77, 4.208, 15.356], [-1.866, 0.28, 15.356], [-8.349, -5.488, 15.362], [-4.149, 1.806, 15.369], [-9.22, -1.543, 15.413], [-3.282, -2.139, 15.42], [-4.677, -4.564, 15.46], [-5.964, 1.345, 16.9], [-3.702, -0.161, 16.864], [-4.572, 3.771, 16.873], [-7.375, -1.1, 16.898], [-5.129, -2.587, 16.91], [-8.794, -3.522, 16.853], [-6.54, -5.028, 16.898], [-2.313, 2.245, 16.856], [-7.927, -7.449, 16.87], [-3.253, -2.127, 18.401], [-4.123, 1.811, 18.399], [-1.868, 0.284, 18.412], [-4.679, -4.568, 18.397], [-5.536, -0.62, 18.392], [-9.245, -1.555, 18.396], [-6.981, -3.073, 18.398], [-2.755, 4.213, 18.399], [-8.374, -5.49, 18.41], [-5.947, 1.346, 19.882], [-3.698, -0.15, 19.892], [-4.547, 3.771, 19.949], [-7.398, -1.1, 19.86], [-5.123, -2.594, 19.848], [-8.824, -3.524, 19.922], [-6.545, -5.043, 19.894], [-2.325, 2.253, 19.954], [-7.912, -7.453, 19.961]]}, "structure_relaxed_in_r2scan": {"lattice_angstrom": [[-3.145, 5.448, 0.0], [-7.864, -8.172, 0.0], [2.609, -0.703, 37.926]], "species": ["Al", "Al", "Al", "Al", "Al", "Al", "Al", "Al", "Al", "Ni", "Ni", "Ni", "Ni", "Ni", "Ni", "Ni", "Ni", "Ni", "Al", "Al", "Al", "Al", "Al", "Al", "Al", "Al", "N", "N", "N", "N", "N", "N", "N", "N", "Al", "Al", "Al", "Al", "Al", "Al", "Al", "Al", "N", "N", "N", "N", "N", "N", "N", "N", "Ga", "Ga", "Ga", "Ga", "Ga", "Ga", "Ga", "Ga", "N", "N", "N", "N", "N", "N", "N", "N", "Al", "Al", "Al", "Al", "Al", "Al", "Al", "Al", "N", "N", "N", "N", "N", "N", "N", "N", "Ga", "Ga", "Ga", "Ga", "Ga", "Ga", "Ga", "Ga", "N", "N", "N", "N", "N", "N", "N", "N", "Al", "Al", "Al", "Al", "Al", "Al", "Al", "Al", "N", "N", "N", "N", "N", "N", "N", "N", "Ga", "Ga", "Ga", "Ga", "Ga", "Ga", "Ga", "Ga", "N", "N", "N", "N", "N", "N", "N", "N", "Al", "Al", "Al", "Al", "Al", "Al", "Al", "Al", "N", "N", "N", "N", "N", "N", "N", "N", "Ga", "Ga", "Ga", "Ga", "Ga", "Ga", "Ga", "Ga", "N", "N", "N", "N", "N", "N", "N", "N", "Al", "Al", "Al", "Al", "Al", "Al", "Al", "Al", "N", "N", "N", "N", "N", "N", "N", "N", "Al", "Al", "Al", "Al", "Al", "Al", "Ni", "Al", "Ni", "Ni", "Ni", "Ni", "Ni", "Ni", "Ni", "Ni", "Ni", "Ni", "Al", "Al", "Al", "Al", "Al", "Al", "Al", "Al", "Al", "Ni", "Ni", "Ni", "Ni", "Ni", "Ni", "Ni", "Ni", "Ni", "Al", "Al", "Al", "Al", "Al", "Al", "Al", "Al", "Al", "Ni", "Ni", "Ni", "Ni", "Ni", "Ni", "Ni", "Ni", "Ni"], "cartesian_positions_angstrom": [[-7.282, -3.872, -16.55], [-5.903, -1.45, -16.526], [-9.575, -2.341, -16.506], [-3.117, 3.416, -16.436], [-4.522, 0.973, -16.434], [-8.148, 0.072, -16.496], [-8.658, -6.291, -16.446], [-3.59, -2.973, -16.399], [-2.181, -0.539, -16.352], [-9.086, -4.287, -15.119], [-2.664, 1.47, -15.082], [-4.107, -0.998, -15.085], [-5.501, -3.411, -15.098], [-7.73, -1.919, -15.094], [-6.816, -5.796, -15.02], [-6.355, 0.412, -14.937], [-0.294, -0.037, -14.89], [-4.902, 2.893, -14.885], [-4.65, 0.887, -13.072], [-3.084, 3.579, -13.072], [-6.254, -1.82, -13.052], [-9.407, -1.844, -13.039], [-4.748, -4.532, -12.986], [-7.857, -4.53, -12.993], [-3.176, -1.805, -12.948], [-1.589, 0.922, -12.945], [-6.276, 0.011, -12.424], [-4.704, 2.719, -12.424], [-3.134, 5.422, -12.425], [-6.291, -5.467, -12.373], [-7.84, -2.72, -12.367], [-4.718, -2.727, -12.333], [-9.413, -5.451, -12.328], [-3.134, -0.003, -12.32], [-6.285, 0.007, -10.506], [-4.713, 2.721, -10.503], [-3.142, 5.435, -10.502], [-7.855, -2.716, -10.479], [-6.296, -5.458, -10.478], [-4.726, -2.726, -10.456], [-9.43, -5.442, -10.454], [-3.147, 0.002, -10.448], [-4.719, -4.55, -9.904], [-9.442, -1.826, -9.906], [-3.14, -1.824, -9.899], [-7.855, -4.533, -9.891], [-1.561, 0.903, -9.898], [-6.29, -1.801, -9.895], [-3.151, 3.63, -9.903], [-4.723, 0.914, -9.901], [-9.438, -1.82, -7.942], [-4.716, -4.546, -7.941], [-6.29, -1.808, -7.937], [-7.858, -4.536, -7.934], [-3.14, -1.821, -7.936], [-3.148, 3.632, -7.94], [-4.721, 0.912, -7.94], [-1.565, 0.906, -7.936], [-4.718, -2.726, -7.279], [-3.145, 0.0, -7.28], [-9.435, -5.447, -7.278], [-6.288, -5.452, -7.275], [-7.862, -2.72, -7.274], [-11.006, -2.727, -7.27], [-6.288, 0.004, -7.27], [-4.715, 2.724, -7.27], [-7.863, -2.723, -5.381], [-6.29, 0.001, -5.379], [-4.717, 2.724, -5.379], [-6.29, -5.45, -5.382], [-4.718, -2.725, -5.384], [-3.146, -0.0, -5.384], [-9.436, -5.448, -5.383], [0.001, -0.001, -5.379], [-9.436, -1.817, -4.804], [-4.719, -4.54, -4.805], [-3.146, -1.817, -4.807], [-7.864, -4.541, -4.807], [-6.291, -1.816, -4.806], [-4.718, 0.907, -4.805], [-3.145, 3.631, -4.804], [-1.573, 0.907, -4.807], [-9.436, -1.816, -2.846], [-4.718, -4.54, -2.846], [-3.145, -1.816, -2.846], [-7.864, -4.54, -2.846], [-6.291, -1.816, -2.846], [-4.718, 0.908, -2.846], [-3.145, 3.632, -2.846], [-1.573, 0.908, -2.846], [-7.864, -2.724, -2.178], [-6.291, 0.0, -2.178], [-4.718, 2.724, -2.178], [-6.291, -5.448, -2.178], [-4.718, -2.724, -2.178], [-3.145, 0.0, -2.178], [-9.436, -5.448, -2.178], [0.0, 0.0, -2.178], [-7.864, -2.724, -0.286], [-6.291, 0.0, -0.286], [-4.718, 2.724, -0.286], [-6.291, -5.448, -0.286], [-4.718, -2.724, -0.286], [-3.145, 0.0, -0.286], [-9.436, -5.448, -0.286], [0.0, 0.0, -0.286], [-9.436, -1.816, 0.286], [-4.718, -4.54, 0.286], [-3.145, -1.816, 0.286], [-7.864, -4.54, 0.286], [-6.291, -1.816, 0.286], [-4.718, 0.908, 0.286], [-3.145, 3.632, 0.286], [-1.573, 0.908, 0.286], [-9.436, -1.816, 2.252], [-4.718, -4.54, 2.252], [-3.145, -1.816, 2.252], [-7.864, -4.54, 2.252], [-6.291, -1.816, 2.252], [-4.718, 0.908, 2.252], [-3.145, 3.632, 2.252], [-1.573, 0.908, 2.252], [-7.864, -2.724, 2.919], [-6.291, 0.0, 2.919], [-4.718, 2.724, 2.919], [-6.291, -5.448, 2.919], [-4.718, -2.724, 2.919], [-3.145, 0.0, 2.919], [-9.436, -5.448, 2.919], [0.0, 0.0, 2.919], [-7.86, -2.725, 4.813], [-6.294, -0.001, 4.814], [-4.723, 2.726, 4.81], [-6.287, -5.449, 4.818], [-4.723, -2.726, 4.816], [-3.152, 0.001, 4.81], [-9.435, -5.447, 4.809], [0.003, 0.002, 4.809], [-9.43, -1.819, 5.394], [-4.715, -4.541, 5.402], [-3.153, -1.816, 5.383], [-7.862, -4.54, 5.394], [-6.295, -1.815, 5.406], [-4.726, 0.91, 5.393], [-3.146, 3.634, 5.377], [-1.576, 0.906, 5.375], [-1.579, 0.901, 7.327], [-3.143, 3.645, 7.328], [-3.166, -1.814, 7.339], [-4.733, 0.92, 7.356], [-7.86, -4.547, 7.358], [-9.41, -1.822, 7.357], [-4.705, -4.543, 7.372], [-6.297, -1.813, 7.378], [-7.857, -8.156, 7.986], [-3.16, 0.001, 7.987], [-4.72, 2.753, 7.989], [-1.586, 2.711, 7.988], [-6.283, -5.452, 8.006], [-4.727, -2.725, 8.024], [-7.852, -2.745, 8.064], [-6.279, -0.0, 8.072], [-7.848, -8.131, 9.869], [-3.185, -0.002, 9.869], [-4.716, 2.812, 9.87], [-1.62, 2.678, 9.869], [-6.284, -5.459, 9.892], [-4.754, -2.723, 9.924], [-7.854, -2.764, 9.986], [-6.278, 0.019, 9.998], [-3.182, -1.818, 10.466], [-1.608, 0.842, 10.459], [-3.111, 3.698, 10.459], [-9.414, -1.802, 10.48], [-4.736, -4.534, 10.488], [-4.666, 1.024, 10.484], [-7.903, -4.663, 10.492], [-6.284, -1.822, 10.598], [-1.759, 0.472, 12.35], [-2.872, 4.01, 12.352], [-4.372, 1.45, 12.355], [-8.123, -5.15, 12.359], [-3.344, -1.95, 12.366], [-9.154, -1.721, 12.373], [-6.871, -2.906, 12.42], [-4.676, -4.567, 12.386], [-5.659, -0.764, 12.426], [-2.317, 2.242, 13.783], [-7.86, -7.427, 13.804], [-4.643, 3.725, 13.804], [-8.812, -3.526, 13.893], [-3.689, -0.162, 13.886], [-6.436, -5.052, 13.897], [-6.058, 1.366, 13.905], [-5.043, -2.647, 13.94], [-7.445, -1.043, 13.952], [-6.947, -3.062, 15.337], [-5.545, -0.627, 15.342], [-2.775, 4.199, 15.347], [-1.863, 0.28, 15.347], [-8.349, -5.493, 15.353], [-4.148, 1.802, 15.36], [-9.231, -1.551, 15.417], [-3.269, -2.138, 15.424], [-4.676, -4.568, 15.469], [-5.96, 1.345, 16.894], [-3.7, -0.162, 16.862], [-4.57, 3.774, 16.877], [-7.374, -1.107, 16.897], [-5.126, -2.586, 16.904], [-8.795, -3.528, 16.852], [-6.542, -5.034, 16.889], [-2.314, 2.241, 16.864], [-7.928, -7.46, 16.87], [-3.257, -2.135, 18.401], [-4.132, 1.806, 18.396], [-1.869, 0.279, 18.408], [-4.678, -4.57, 18.399], [-5.539, -0.62, 18.392], [-9.24, -1.553, 18.393], [-6.969, -3.078, 18.395], [-2.757, 4.209, 18.397], [-8.364, -5.493, 18.404], [-5.953, 1.342, 19.907], [-3.697, -0.156, 19.892], [-4.553, 3.768, 19.96], [-7.394, -1.105, 19.872], [-5.12, -2.592, 19.873], [-8.817, -3.526, 19.908], [-6.539, -5.043, 19.917], [-2.321, 2.248, 19.934], [-7.914, -7.455, 19.968]]}}], "run_times": ["structure search with the learned potential PET-MAD, 7 runs (110 to 232 atoms): 377 to 1,106 s each on 16 vCPUs (AMD EPYC, Intel Xeon).", "r²SCAN relaxation in our DFT code, 2 runs (203 to 232 atoms): 219 to 567 s each on 16 vCPUs (AMD EPYC, Intel Xeon).", "r²SCAN single point in our DFT code (203 atoms): 892 s on 16 vCPUs (AMD EPYC).", "r²SCAN single point in our DFT code (232 atoms): 371 s on 16 vCPUs (Intel Xeon)."]}